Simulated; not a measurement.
{"formula": "C6H20CuNiO16", "space_group": "P-1", "property": "band gap and magnetic moments under pressure", "method": {"name": "r²SCAN+U+rVV10 (U = 2.4 eV on Ni), from cells of slightly less and more volume with the shape and atoms relaxed, at 0 K", "program": "dft", "known_error": "In our tests of r²SCAN on nine mostly stiff crystals without moments, the gap's dE/d ln V was on average 1.0 eV from the measured one and its dE/dP 7 meV per GPa, though a soft crystal's error per GPa can be many times that, and those tests say nothing of a magnet's slopes."}, "notes": ["Its molecules, chains or layers are only weakly bound to one another, so the modulus, and any slope per GPa, is rough.", "The remaining notes are on the crystal's structure and ground state.", "r²SCAN binds monovalent Cu in oxides too weakly against divalent Cu and the metal, by about 0.1 eV for each Cu atom in our test against measurement. So it makes Cu₂O unstable against CuO and Cu, though the real one is stable.", "r²SCAN+U+rVV10 can choose the wrong magnetic order, or give one to a crystal that really has none."], "caution": "Some of these results are doubtful; see the notes after them.", "structure": {"cell": {"a": 5.135, "b": 7.437, "c": 10.06, "alpha": 107.08, "beta": 97.59, "gamma": 97.21}, "sites": [["Cu", "1a", 0, 0, 0], ["Ni", "1b", 0, 0, 0.5], ["H", "2i", 0.1618, 0.5456, 0.3153], ["H", "2i", 0.2268, 0.9804, 0.7352], ["H", "2i", 0.2539, 0.9628, 0.2848], ["H", "2i", 0.2657, 0.3422, 0.6785], ["H", "2i", 0.2832, 0.4841, 0.1564], ["H", "2i", 0.2782, 0.2851, 0.8838], ["H", "2i", 0.308, 0.8039, 0.6273], ["H", "2i", 0.3393, 0.3112, 0.5255], ["H", "2i", 0.403, 0.8534, 0.3753], ["H", "2i", 0.4828, 0.177, 0.9443], ["C", "2i", 0.1221, 0.6261, 0.8654], ["C", "2i", 0.1558, 0.4278, 0.2199], ["C", "2i", 0.2934, 0.2783, 0.2586], ["O", "2i", 0.1637, 0.8808, 0.6422], ["O", "2i", 0.1971, 0.789, 0.9592], ["O", "2i", 0.2317, 0.8923, 0.3527], ["O", "2i", 0.2524, 0.1065, 0.1764], ["O", "2i", 0.2711, 0.5034, 0.845], ["O", "2i", 0.2936, 0.2452, 0.5929], ["O", "2i", 0.3024, 0.1595, 0.8897], ["O", "2i", 0.457, 0.3319, 0.3722]], "relaxed_in": "r²SCAN+U+rVV10 (U = 2.4 eV on Ni)", "starting_structure": "a measured one from the Crystallography Open Database"}, "values": {"gap_slope_with_pressure_meV_per_GPa": null, "gap_slope_with_log_volume_eV": null, "least_direct_gap_slope_with_log_volume_eV": null, "log_moment_slope_with_log_volume": 0.02, "hydrostatic_bulk_modulus_GPa": 24.6}, "ground_state": {"method": "r²SCAN+U+rVV10", "program": "dft", "energy_above_hull_meV_per_atom": 46, "band_gap_eV": 1.76, "magnetic_order": "ferromagnetic", "kind_of_order_is_decided_in_this_method": false}, "notes_on_the_results": {"notes": ["With 2% less and more volume (steps of 0.02 in ln V), and the shape and atoms relaxed, in the same magnetic order, the pressure changes by +0.51 and −0.47 GPa, which is a bulk modulus of 24.6 GPa. Each 1% of volume changes a by 0.35%, b by 0.26% and c by 0.42%, and the angles too.", "The r²SCAN+U+rVV10 gap changes by −56 meV when squeezed and by +64 meV when stretched. Those make no single slope. The squeezed side alone gives a dE/d ln V of 2.79 eV and the stretched side 3.19, and neither counts as a result.", "The least direct gap changes by −55 meV when squeezed and by +63 meV when stretched. Those make no single slope. The squeezed side alone gives a dE/d ln V of 2.75 eV and the stretched side 3.16, and neither counts as a result.", "The integral of the spin density's size, which is 0.07 μB per atom, changes by −0.03% when squeezed and by +0.04% when stretched, so d ln m/d ln V is 0.02. The net moment doesn't change.", "The remaining notes are on the crystal's structure and ground state.", "The magnetic order is undecided, since the lowest states are too close to rank with confidence.", "The crystal has moments on Cu, which has no U, and in our tests on such compounds the gap in r²SCAN+U+rVV10 was typically a third of HSE06's."]}, "run_times": {"this_property": ["r²SCAN+U+rVV10 relaxation in a fixed cell, 11 runs (44 atoms, 140 k-points, spin-polarised): from 1.7 min (1 step) to 7.4 min (6 steps) on 16 vCPUs (Intel Xeon), summing to 48 min.", "r²SCAN+U+rVV10 single point with band energies, 3 runs (44 atoms, 140 k-points, spin-polarised): from 66 s to 1.7 min (both of those: bands at 76 k-points) on 16 vCPUs (Intel Xeon), summing to 4.3 min.", "Together these used 14 vCPU-hours."]}}